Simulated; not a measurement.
{"fragment": "Al(CH3)Cl2", "formula": "AlCH3Cl2", "face": "Mo(110)", "about": "Part of a network of reactions for the thermal atomic layer deposition of Mo on itself. The slab was cut from the crystal at rev-vdW-DF2's lattice (a = 3.149 Å), and is 6.7 Å thick, with its lowest 50% of atoms held. In rev-vdW-DF2's tests of this slab with Cl, CO and an adatom, a finer k-mesh than the energies' moved an energy of adsorption by up to 0.03 eV (1.5%), a wider cell (where the site was the same) by 0.02 eV (0.8%), and more held layers by 0.02 eV (0.9%), where the percentages are of those energies' mean size. ", "method": "Plane-wave PAW DFT. rev-vdW-DF2 made the structures and vibrations, from starts that learned potentials proposed, and r²SCAN+rVV10, optB88-vdW and RPBE are single points on those structures. optB88-vdW is close kin to rev-vdW-DF2, so their agreement shows little, and RPBE has no dispersion, so it binds large fragments too weakly. A star marks what is adsorbed. Each fragment is alone in its cell on a clean face, where a film that grows is crowded and rough. Energies are electronic, with no zero-point energy unless they say so. The slab is Mo64, with its lowest 32 atoms held, in a cell of 1.12 nm² by 25 Å, with a dipole correction. Its k-mesh is 2×2 shifted for structures and 3×3 for energies, which are extrapolated from a Gaussian smearing of 0.2 eV. Each energy had a search for lower electronic states. rev-vdW-DF2's also tested for a magnet, and the other methods have spin only where it found one. Free molecules and solids were relaxed in rev-vdW-DF2 too, in cells and meshes of their own, and each method has one cutoff for them and the slab. Atoms count as bonded within 1.22 times the sum of their covalent radii plus 0.1 Å, and hollows of different stacking aren't told apart. Wavenumbers are with the slab held still, so by the reduced mass the stretch of a bond to one of its atoms is too low, by up to about half where that atom is much the lighter.", "search": "The learned potential PET-MAD relaxed 112 starts, which were made by docking it at random sites. It then tried 64 changes to the lowest. Another learned potential relaxed 144 more starts. DFT relaxed 3 of the proposed structures.", "known_errors": ["Against 9 binding energies of H, O and small molecules on Ru, Rh and Ir, derived from measurements, the mean absolute error was 0.33 eV (29% of the mean size) in rev-vdW-DF2, 0.49 (43%) in r²SCAN+rVV10, 0.33 (29%) in optB88-vdW and 0.29 (25%) in RPBE. In rev-vdW-DF2, all of them were too strong. RPBE's error is mostly that of NH₃ and two alkanes, which it binds too weakly or not at all. In rev-vdW-DF2, 7 differences between them of over 0.2 eV (0.61 on average) were 25% off, and 100% had the right sign. So rev-vdW-DF2 missed our pass mark (0.2 eV and 25%, with differences under 50% off and 85% right in sign). Trends between faces are barely tested. No measured case had a halogen, a precursor or a large ligand, or was on Mo or a compound.", "In all 26 whole reactions that were checked against tabulated enthalpies (of metal halides, carbonyls and RuO₄), all four methods put the way from the gaseous precursor to the film too far uphill, by a mean 1.6 to 1.9 eV a molecule (47% to 57% of the mean size). Their spread doesn't show this error, and how it's shared among the steps is unknown.", "A random 75 early fragments were searched again, about three times as hard and from another seed. In rev-vdW-DF2 that found a state over 0.1 eV lower (3% of a mean formation energy) in 6 of them, by at most 0.8 eV. The larger ones among them had had about 50 to 65 starts on PET-MAD, where later ones have 112."], "first_starts_that_became_something_else_on_PET-MAD": {"Al(CH3)* + 2 Cl*": 56, "Al(CH3)Cl* + Cl*": 35, "AlCl* + CH3* + Cl*": 5, "Al* + CH3* + 2 Cl*": 2, "others": 1}, "outcome": "No minimum was found in which it stays whole. In rev-vdW-DF2 the lowest of its starts relaxed to Al(CH3)* + 2 Cl*.", "run_times": ["a search for a fragment's poses with the learned potential PET-MAD (71 atoms): 333 s on 16 vCPUs (AMD EPYC).", "relaxations with a learned potential, and not DFT (71 atoms): 35 s on one shared H100.", "rev-vdW-DF2 relaxation of a slab, 4 runs (64 to 71 atoms): 29 to 995 s each on 16 vCPUs (AMD EPYC, Intel Xeon).", "rev-vdW-DF2 single point on a slab, with a search for lower electronic states, 2 runs (64 atoms): 20 to 281 s each on 16 vCPUs (AMD EPYC).", "r²SCAN+rVV10 single point on a slab, with a search for lower electronic states (64 atoms): 166 s on 16 vCPUs (AMD EPYC).", "optB88-vdW single point on a slab, with a search for lower electronic states (64 atoms): 41 s on 16 vCPUs (AMD EPYC).", "RPBE single point on a slab, with a search for lower electronic states (64 atoms): 45 s on 16 vCPUs (AMD EPYC)."]}